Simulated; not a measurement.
{"formula": "CaYAgSe2S", "space_group": "Cmcm", "property": "electric field gradients and quadrupole couplings", "method": {"name": "r²SCAN", "program": "dft", "known_error": "In our tests on 74 crystals, 83 quadrupole couplings of various elements lay typically 10% from the measured ones, and within 25% four times in five, though small ones can be far off."}, "notes": ["The gradients are for atoms at rest. Vzz is the tensor's principal value of largest size. A coupling is the size of eQVzz/h, for the isotope's tabulated quadrupole moment Q (Stone, IAEA, INDC(NDS)-0833, 2021).", "The remaining notes are on the crystal's structure and ground state.", "r²SCAN puts Cu's and Ag's filled d levels too high, so such a compound's gap is typically 0.6 to 1.1 eV too narrow, and can close."], "structure": {"cell": {"a": 4.064, "b": 13.317, "c": 10.394}, "sites": [["Ag", "4c", 0, 0.4796, 0.25], ["Ca", "4c", 0, 0.7457, 0.25], ["Y", "4a", 0, 0, 0], ["Se", "8f", 0, 0.3535, 0.06], ["S", "4c", 0, 0.0934, 0.25]], "relaxed_in": "r²SCAN", "starting_structure": "a calculated one from the Open Quantum Materials Database"}, "values": {"sites": {"Ag": {"Vzz_1e21_V_per_m2": 2.5, "asymmetry": 0.1}, "Ca": {"Vzz_1e21_V_per_m2": -1.35, "asymmetry": 0.76, "isotope": "43Ca", "quadrupole_coupling_size_MHz": 1.34, "highest_NQR_line_MHz": 0.269}, "Y": {"Vzz_1e21_V_per_m2": 3.26, "asymmetry": 0.06}, "Se": {"Vzz_1e21_V_per_m2": 10.3, "asymmetry": 0.0}, "S": {"Vzz_1e21_V_per_m2": -3.75, "asymmetry": 0.47, "Vzz_axis": "along c", "isotope": "33S", "quadrupole_coupling_size_MHz": 6.29, "highest_NQR_line_MHz": 3.26}}}, "ground_state": {"method": "r²SCAN", "program": "dft", "energy_above_hull_meV_per_atom": 73, "magnetic_order": "none"}, "notes_on_the_results": {"notes": ["By Löwdin's projections, S's p orbital along the axis of Vzz holds 1.67 electrons, and the two across it 1.63 each on average. These counts move charge from anions to cations, so they compare only between sites with like neighbours, and to about 0.03 electron. In our tests an imbalance of under 0.2 electron followed the gradient poorly."]}, "run_times": {"this_property": ["r²SCAN single point with electric field gradients (12 atoms, 144 k-points): 18 s on 4 vCPUs (AMD EPYC).", "r²SCAN single point (12 atoms, 144 k-points): 24 s on 4 vCPUs (AMD EPYC).", "Together these used 2.8 vCPU-minutes."]}}